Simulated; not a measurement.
{"formula": "LaGdO2I2", "space_group": "P4mm", "property": "Mössbauer parameters", "of": {"nucleus": "155Gd"}, "method": {"name": "r²SCAN+rVV10", "program": "dft", "known_error": "In our tests its isomer shifts missed 17 measured ones by 0.02 mm/s on average, of a range of 0.7."}, "notes": ["The parameters are for atoms at rest. Velocities are for the γ ray of 86.5 keV. The coupling is eQVzz, for the ground level's tabulated quadrupole moment Q of +1270 mb (Stone, IAEA, INDC(NDS)-0833, 2021).", "The isomer shift is against a source in SmPd₃, from the density at the nucleus by a straight line that is fitted to the measured shifts of 17 sites. Thirteen of those sites are in closely related silicides, and none is in an oxide. In our tests on three metals, Vzz was 0.4 to 1.6 times the measured one.", "Spin–orbit coupling is left out, which can move the gradients at and beside Gd and I. In our tests it moved some heavy elements' by next to nothing, and Bi's in Bi₂Se₃ by over half.", "The gradients are those of the magnetic state, whose order, uneven filling of the orbitals or slight distortion can give a site a gradient or an asymmetry that the structure's symmetry forbids.", "The remaining notes are on the crystal's structure and ground state.", "The gap in r²SCAN+rVV10 is typically 20 to 30% too narrow, by our tests.", "With spin–orbit coupling a gap in r²SCAN+rVV10 is usually too narrow, so it needn't be nearer the real one than the gap without.", "r²SCAN+rVV10 can choose the wrong magnetic order, or give one to a crystal that really has none."], "values": {"sites": {"Gd": {"isomer_shift_mm_per_s": 0.56, "quadrupole_coupling_mm_per_s": 8.1, "Vzz_1e21_V_per_m2": 18.4, "asymmetry": 0, "Vzz_axis": "along c"}}}, "structure": {"cell": {"a": 4.054, "c": 9.202}, "sites": [["La", "1a", 0, 0, 0], ["Gd", "1b", 0.5, 0.5, 0.2514], ["O", "2c", 0.5, 0, 0.1334], ["I", "1a", 0, 0, 0.4533], ["I", "1b", 0.5, 0.5, 0.7931]], "relaxed_in": "r²SCAN+rVV10", "starting_structure": "a calculated one from the Open Quantum Materials Database"}, "ground_state": {"method": "r²SCAN+rVV10", "program": "dft", "energy_above_hull_meV_per_atom": 13, "magnetic_order": "antiferromagnetic"}, "notes_on_the_results": {"notes": ["No hyperfine field is given, since in our tests at Eu and Gd its contact part was 3 to 8 times the whole measured field."]}, "run_times": {"this_property": ["r²SCAN+rVV10 single point with electric field gradients (12 atoms, 128 k-points, spin-polarised): 2.2 min on 4 vCPUs (Intel Xeon)."]}}